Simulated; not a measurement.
{"formula": "Ga2SbAs", "space_group": "I-42d", "property": "vacancy", "of": {"defect": "As vacancy", "charge": 0}, "method": {"name": "r²SCAN+rVV10 supercell, relaxed in a fixed cell", "program": "dft", "known_error": "In 25 pure metals the vacancy's energy was 0.3 eV from the measured one on average and up to 1.1 eV off, and five vacancies other than O's in compounds with a gap were 0.2 to 1.1 eV too low; no alloy or metallic compound was checked, and of magnetic compounds only two oxides, whose O vacancies were 0.3 and 0.9 eV too high."}, "notes": ["It is in a supercell of 64 atoms that repeats every 11.8 Å.", "In the compound the chemical potential of As is at most its element's, and wherever it is lower, the vacancy costs less by as much.", "Only the neutral defect was calculated, though in a crystal with a gap a charged one may cost less.", "The values leave out spin–orbit coupling.", "The remaining notes are on the crystal's structure and ground state.", "Without spin–orbit coupling, a narrow gap in r²SCAN+rVV10 of a compound of Sb, Te, Hg or Tl can be too wide as well as too narrow.", "With spin–orbit coupling a gap in r²SCAN+rVV10 is usually too narrow, so it needn't be nearer the real one than the gap without."], "values": {"formation_energy_with_its_atom_put_in_its_element_eV": 3.43, "the_same_with_no_atom_moved_eV": 3.96, "element_as": "grey As (space group R-3m)", "change_of_net_moment_muB": null}, "structure": {"cell": {"a": 5.88, "c": 11.717}, "sites": [["Ga", "8d", 0.2749, 0.25, 0.125], ["Sb", "4a", 0, 0, 0], ["As", "4b", 0, 0, 0.5]], "relaxed_in": "r²SCAN+rVV10", "starting_structure": "a calculated one from the Alexandria database"}, "ground_state": {"method": "r²SCAN+rVV10", "program": "dft", "energy_above_hull_meV_per_atom": 17, "magnetic_order": "none"}, "notes_on_the_results": {"notes": ["Relaxing moves the nearest atoms: 4 Ga by 0.38 Å inwards. The distances that shorten by 0.4 Å or more, to under 3.6 Å, are 2 Ga–Ga from 3.96 to 2.89 Å.", "It has no moment in this cell, where both spins share an odd number of electrons equally, though a lone vacancy would have at least one unpaired. The crystal's gap in r²SCAN+rVV10 is 0.70 eV, and the vacancy leaves 1.0 empty states about 0.1 eV above the valence band. Its filled levels lie in the valence band or near it, so any electrons that it frees lie that low, which doesn't rule out a deep donor.", "A learned potential (PET-OMat) gave DFT its first guess, and found no other low minimum by pushing the atoms around this vacancy. From the undistorted crystal, DFT reached the same energy."]}, "run_times": {"this_property": ["The learned potential PET-OMat, relaxations of a supercell with a vacancy (63 atoms, 1 defect position): 34 s on 16 vCPUs (AMD EPYC).", "r²SCAN+rVV10 relaxation in a fixed cell, 5 runs (9 k-points): from 53 s (63 atoms, 7 steps) to 89 s (63 atoms, spin-polarised, 4 steps) on 16 vCPUs (AMD EPYC), summing to 5.2 min.", "r²SCAN+rVV10 single point, 6 runs (63 atoms, spin-polarised): from 46 s (9 k-points) to 2.2 min (32 k-points) on 16 vCPUs (AMD EPYC), summing to 6.7 min.", "r²SCAN+rVV10 single point, 2 runs (8 atoms): 10 s (256 k-points) and 13 s (72 k-points) on 4 vCPUs (Intel Xeon).", "Together these used 3.4 vCPU-hours.", "Its runs, timed or not, include those on the perfect crystal, but not any shared ones behind its element's energy."]}}